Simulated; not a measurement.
{"formula": "FeNi3", "space_group": "P-6m2", "property": "optical response and colour of a metal", "method": {"name": "r²SCAN", "program": "dft", "known_error": "In our tests on 21 metals, its reflectance near 633 nm missed the measured one by 4 percentage points in the median, but by 19 to 28 in copper, TiN and AuAl₂, and in an earlier test by 38 in VN."}, "notes": ["The spectrum is that of independent particles, without local fields or spin–orbit coupling. The free electrons' damping isn't calculated, but taken as 0.1 eV. The transitions between bands are smeared by 0.1 eV, and their lifetimes, which would smooth peaks and dips, are left out.", "A reflectance is a flat surface's at normal incidence, and the colour is that of its mirror reflection in daylight. They and ε are means over polarisations. The film is free-standing and has that mean ε, and the sunlight is AM1.5G. The sphere is far smaller than the wavelength, and a value for a range is a mean over photon energy.", "These are the figures of the magnetic order that is given, and can change much with that order. The plasma energy and colour can be far off if the moments are false.", "The lowest plasmon is taken as the first energy at which ε₁ rises through zero with an ε₂ under 2, or under 5 if that zero is sharp. The strongest peak of energy loss can lie far higher. Over 8 eV ε₁ often grazes zero, so the plasmon can be many eV wide, and another zero could have counted. Its energy hasn't been tested against measurement.", "The remaining notes are on the crystal's structure and ground state.", "r²SCAN puts the magnetic metals Cr, Fe and Co too low in energy beside many of their compounds, so one that has been made can seem unstable, most of all where that element is among its competing phases.", "r²SCAN can give a metal moments that are too large, or that the real one lacks, and can choose the wrong order."], "structure": {"cell": {"a": 2.482, "c": 8.137}, "sites": [["Fe", "1a", 0, 0, 0], ["Ni", "1b", 0, 0, 0.5], ["Ni", "2h", "1/3", "2/3", 0.251]], "relaxed_in": "r²SCAN", "starting_structure": "a calculated one from the Alexandria database"}, "values": {"unscreened_plasma_energy_of_free_electrons_eV": 6.58, "least_unscreened_plasma_energy_over_polarisations_eV": 5.57, "polarisation_of_plasmon_and_onset": "across c", "lowest_plasmon_eV": 9.83, "interband_onset_eV": null, "reflectance_percent": {"450 nm": 62, "550 nm": 67, "633 nm": 70, "650 nm": 70}, "permittivity_at_633_nm": {"ε1": -13, "ε2": 24}, "interband_ε2": {"0.5 eV": 51, "0.75 eV": 40, "1 eV": 32, "1.25 eV": 34, "1.5 eV": 36, "2 eV": 23, "3 eV": 13, "5 eV": 5.3}, "plasmonic_quality_−ε1/ε2_at_633_nm": 0.56, "colour_CIELAB": {"L*": 85, "a*": 1, "b*": 4, "C*": 4}, "sunlight_absorbed_by_an_opaque_piece_percent": 30, "daylight_through_a_10_nm_film_percent": 19, "width_of_hyperbolic_range_eV": 0.0, "absorption_of_a_small_sphere_in_water_um2_per_um3": {"400 to 700 nm": 14, "700 to 1350 nm": 3.5}, "mean_interband_ε2_from_800_to_2500_nm": 37}, "ground_state": {"method": "r²SCAN", "program": "dft", "energy_above_hull_meV_per_atom": 127, "magnetic_order": "ferromagnetic"}, "notes_on_the_results": {"notes": ["The free electrons' plasma energy is 6.58 eV (7.0 across c and 5.6 along c). The plasmon is given for light polarised across c, where the crystal conducts best. With the transitions between bands, the lowest plasmon lies at 9.83 eV, where that polarisation's ε₁ rises through zero and ε₂, with the free electrons' part, is 1.9.", "For light polarised across c, the ε₂ of the transitions between bands is already over 1 at 0.3 eV, the lowest energy that is looked at, so no onset is given. A clear window, in which it stays under 1 just above the plasmon, is looked for only where the plasmon lies under 5 eV.", "At 633 nm, depending on the polarisation, it reflects 72% across c and 66% along c, a contrast of 6 points.", "The absorption of a small sphere of it in water has no strong, clear peak between 0.5 and 5 eV, but rises to 94 μm² per μm³ by 5 eV. The sphere's plasmon needs ε₁ near −3.5 and a small ε₂.", "From 1.19 eV to 1.73 eV, ε₁ is negative for one polarisation and positive for another. But to count as hyperbolic it has to be larger in size than ε₂ in both, and no such range is 0.05 eV wide. Within that stretch it comes nearest at 1.40 eV, where ε is −18 + 42i across c and 6.6 + 32i along c.", "The remaining notes are on the crystal's structure and ground state.", "The crystal lies 127 meV per atom above another structure of this formula, a measured one (COD 9013941) in space group Pm-3m."]}, "run_times": {"this_property": ["r²SCAN single point with independent-particle optics (4 atoms, 5,832 k-points, 76 bands, k·p interpolation between the k-points, spin-polarised): 5.1 min on 4 vCPUs (AMD EPYC)."]}}